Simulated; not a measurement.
{"formula": "MnFe3Al4", "space_group": "P4/mmm", "property": "phonon spectrum", "method": {"name": "harmonic phonons by finite displacements in r²SCAN", "program": "The DFT code for the forces and phonopy 4.13 for the interpolation, with our own scripts for the force constants and sums", "known_error": "In our tests on crystals that r²SCAN makes magnetic metals, the highest optical frequency at Γ, without any longitudinal shift, was typically 4% from the measured one and at worst 19% (12 crystals), but it gave a stable ferromagnet (hcp Co) a large imaginary mode in two programs."}, "notes": ["The force constants are from frozen waves at 12 distinct wavevectors, on a superlattice that is at least 10 Å across.", "The electrons are smeared by 0.15 eV, which weakens any anomaly that comes from the Fermi surface.", "The sums over the modes are given whether or not the crystal survives to each temperature, and leave out anharmonicity, thermal expansion, the electrons' part and the spins' part.", "The forces are those of its calculated ferrimagnetic order at 0 K.", "The k-points can move a metal's low modes far: in our tests a denser mesh raised one by half in one metal, and made a large imaginary one real in another.", "An instability that the Fermi surface causes between the calculated wavevectors could be missed, as could a weak one to a uniform strain.", "The Debye temperature is that of a Debye spectrum with the same mean frequency, and can lie far from the usual one, which rests on the sound waves.", "The dispersion's lines are in the reciprocal axes of the conventional cell, and run from Γ up to the wave that doubles the primitive cell. A point with * is interpolated, which is least sure for the lowest branches, and can make a real mode imaginary.", "The remaining notes are on the crystal's structure and ground state.", "r²SCAN puts the magnetic metals Cr, Fe and Co too low in energy beside many of their compounds, so one that has been made can seem unstable, most of all where that element is among its competing phases.", "r²SCAN can give a metal moments that are too large, or that the real one lacks, and can choose the wrong order."], "caution": "The crystal's structure or ground state is in some doubt; see the notes after the results.", "values": {"has_imaginary_modes": false, "highest_frequency_cm-1": 419, "optical_frequencies_at_gamma_cm-1": [95, 95, 97, 97, 132, 135, 155, 155, 213, 213, 221, 240, 240, 241, 241, 262, 262, 273, 320, 326, 348], "frequencies_at_zone_boundary_cm-1": {"Z": [48, 48, 51, 51, 68, 69, 135, 135, 136, 136, 186, 194, 223, 223, 226, 226, 248, 248, 262, 262, 291, 295, 336, 345], "X": [131, 141, 145, 157, 171, 186, 192, 196, 197, 199, 206, 208, 218, 224, 224, 242, 281, 313, 313, 333, 404, 409, 412, 419], "R": [131, 141, 146, 161, 171, 174, 192, 197, 197, 207, 208, 211, 218, 223, 225, 236, 292, 294, 326, 330, 405, 406, 416, 418], "M": [203, 218, 218, 220, 220, 223, 223, 250, 256, 260, 278, 278, 280, 283, 285, 286, 394, 394, 403, 403, 405, 405, 408, 408], "A": [209, 218, 218, 220, 220, 223, 223, 247, 254, 261, 278, 278, 280, 283, 285, 285, 396, 396, 400, 400, 407, 407, 407, 407]}, "dispersion_cm-1": {"(ζ, 0, 0)": {"ζ = 0": [0, 0, 0, 95, 95, 97, 97, 132, 135, 155, 155, 213, 213, 221, 240, 240, 241, 241, 263, 263, 273, 320, 326, 348], "ζ = 1/8*": [39, 71, 96, 99, 100, 102, 112, 146, 152, 166, 173, 200, 213, 236, 237, 257, 260, 260, 272, 277, 290, 322, 327, 341], "ζ = 1/4": [78, 110, 117, 127, 132, 137, 147, 149, 187, 191, 204, 210, 216, 224, 226, 241, 296, 307, 312, 320, 330, 342, 343, 347], "ζ = 3/8*": [113, 129, 137, 149, 159, 166, 181, 189, 203, 204, 205, 213, 215, 216, 220, 238, 297, 311, 313, 327, 383, 390, 392, 398], "ζ = 1/2": [131, 141, 145, 157, 171, 186, 192, 196, 197, 199, 206, 208, 218, 224, 224, 242, 281, 313, 313, 333, 404, 409, 412, 419]}, "(ζ, ζ, 0)": {"ζ = 0": [0, 0, 0, 95, 95, 97, 97, 132, 135, 155, 155, 213, 213, 221, 240, 240, 241, 241, 263, 263, 273, 320, 326, 348], "ζ = 1/8*": [86, 95, 100, 113, 119, 135, 136, 139, 168, 173, 186, 192, 247, 254, 258, 266, 267, 268, 279, 283, 296, 321, 326, 334], "ζ = 1/4": [136, 141, 159, 181, 188, 190, 192, 192, 195, 206, 219, 226, 303, 304, 307, 309, 313, 320, 325, 328, 331, 334, 336, 340], "ζ = 3/8*": [193, 194, 202, 205, 214, 215, 217, 234, 235, 239, 255, 265, 286, 292, 293, 303, 372, 381, 381, 383, 383, 385, 385, 389], "ζ = 1/2": [203, 218, 218, 220, 220, 223, 223, 250, 256, 260, 278, 278, 280, 283, 285, 286, 394, 394, 403, 403, 405, 405, 408, 408]}, "(0, 0, ζ)": {"ζ = 0": [0, 0, 0, 95, 95, 97, 97, 132, 135, 155, 155, 213, 213, 221, 240, 240, 241, 241, 263, 263, 273, 320, 326, 348], "ζ = 1/8*": [12, 12, 17, 85, 85, 107, 107, 118, 149, 154, 154, 214, 214, 219, 237, 237, 243, 243, 262, 262, 275, 316, 329, 347], "ζ = 1/4*": [25, 25, 34, 73, 73, 102, 117, 117, 150, 150, 163, 212, 217, 217, 233, 233, 246, 246, 262, 262, 279, 309, 333, 347], "ζ = 3/8*": [37, 37, 51, 61, 61, 85, 127, 127, 143, 143, 177, 203, 220, 220, 229, 229, 247, 247, 262, 262, 285, 301, 335, 346], "ζ = 1/2": [48, 48, 51, 51, 68, 69, 135, 135, 136, 136, 186, 194, 223, 223, 226, 226, 248, 248, 262, 262, 291, 295, 336, 345]}}, "density_of_states": {"bin_width_cm-1": 25, "percent_of_modes": [0, 0, 1, 1, 3, 6, 7, 12, 15, 9, 6, 9, 11, 5, 4, 6, 5]}, "mean_frequency_cm-1": 249, "mean_frequency_by_element_cm-1": {"Mn": 214, "Fe": 194, "Al": 299}, "debye_temperature_of_the_mean_frequency_K": 478, "widest_gap_cm-1": 0, "zero_point_energy_meV_per_atom": 46.3, "vibrational_free_energy_meV_per_atom": {"50 K": 46, "100 K": 45, "200 K": 34, "298 K": 14, "600 K": -87, "1000 K": -280}, "vibrational_entropy_J_per_K_mol_atoms": {"50 K": 0.8, "100 K": 5.0, "200 K": 15.3, "298 K": 23.5, "600 K": 39.8, "1000 K": 52.3}, "isochoric_heat_capacity_J_per_K_mol_atoms": {"50 K": 2.6, "100 K": 10.3, "200 K": 19.0, "298 K": 21.9, "600 K": 24.1, "1000 K": 24.6}, "isochoric_specific_heat_at_298_K_J_per_g_K": 0.531, "mean_on_site_force_constant_N_per_m": {"Mn": 159, "Fe": 135, "Al": 151}, "rms_displacement_along_one_axis_at_298_K_Å": {"Mn": 0.066, "Fe": 0.072, "Al": 0.071}, "rms_displacement_along_one_axis_at_0_K_Å": {"Mn": 0.04, "Fe": 0.042, "Al": 0.048}, "rms_displacement_by_axis_at_298_K_Å": {"Mn": {"c": 0.07, "perpendicular to c": 0.064}, "Fe": {"c": 0.063, "perpendicular to c": 0.075}, "Al": {"c": 0.075, "perpendicular to c": 0.069}}}, "structure": {"cell": {"a": 2.65, "c": 14.861}, "sites": [["Mn", "1a", 0, 0, 0], ["Fe", "1b", 0, 0, 0.5], ["Fe", "2g", 0, 0, 0.2514], ["Al", "2h", 0.5, 0.5, 0.1265], ["Al", "2h", 0.5, 0.5, 0.3753]], "relaxed_in": "r²SCAN", "starting_structure": "a calculated one from the Alexandria database"}, "ground_state": {"method": "r²SCAN", "program": "dft", "energy_above_hull_meV_per_atom": 13, "magnetic_order": "ferrimagnetic"}, "notes_on_the_results": {"notes": ["The zone's boundary is listed only where a wave doubles the cell. The softest mode there has 35% of its kinetic energy on Fe, 32% on Al and 32% on Mn, and moves the atoms mostly perpendicular to c.", "The spectrum has no gap wider than 6 cm⁻¹.", "The remaining notes are on the crystal's structure and ground state.", "The crystal's relaxation moved far from the starting structure."]}, "run_times": {"this_property": ["r²SCAN single point (8 atoms, 1,024 k-points, spin-polarised): 52 s on 4 vCPUs (Intel Xeon).", "r²SCAN single point, 52 runs (spin-polarised): from 34 s (8 atoms, 1,024 k-points) to 5.7 min (32 atoms, 256 k-points) on 16 vCPUs, summing to 2.3 h.", "phonopy, phonon spectrum and thermal properties from given force constants (8 atoms): 2 s on 4 vCPUs (Intel Xeon).", "phonopy, phonon density of states from given force constants (8 atoms): 1 s on 4 vCPUs (Intel Xeon).", "phonopy, phonon dispersion from given force constants (8 atoms): 1 s on 4 vCPUs (Intel Xeon).", "Together these used 38 vCPU-hours."]}}